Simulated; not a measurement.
{"formula": "GeS", "space_group": "Pnma", "property": "relaxed structure and ground state", "method": {"name": "HSEsol", "program": "dft", "in_general": "The crystal is relaxed with density functional theory in a plane-wave PAW code, using HSEsol, a hybrid of PBEsol with a quarter of exact exchange at short range, with spin. DFT starts from a learned potential's guess (PET-MAD or PET-OMat) where that lies near the starting structure, and from the starting structure too where the guess goes far. A few collinear magnetic orders are tried wherever a moment survives, and the relaxation keeps the starting symmetry unless such an order lowers it. All this is at 0 K, for perfectly ordered crystals, without zero-point energy, spin–orbit coupling, a Hubbard U or long-range dispersion forces. Here r²SCAN relaxes each crystal first and searches its magnetic orders. HSEsol then relaxes it again on a coarser k-mesh, and its energy is corrected to the usual mesh by the change that r²SCAN shows between the two. In HSE06, where we tested it, that leaves an error of about 2 meV per atom in an insulator, and up to 20 in a metal. Where both functionals give a crystal no moments and a gap of over 0.15 eV, and r²SCAN shows that the coarser mesh displaces its structure, that is corrected in the same way.", "caveats": ["HSEsol keeps HSE06's screening length, which HSE06's authors chose partly by its agreement with 13 solids' measured band gaps, and this crystal may have been among them."]}, "values": {"volume_Å3_per_atom": 20.05, "density_g_per_cm3": 4.33, "formation_energy_eV_per_atom": -0.266, "band_gap_eV": 1.59, "least_direct_gap_eV": 1.59, "magnetic_order": "none"}, "structure": {"cell": {"a": 10.367, "b": 3.607, "c": 4.29}, "sites": [["Ge", "4c", 0.1218, 0.25, 0.1278], ["S", "4c", 0.3491, 0.25, 0.996]], "relaxed_in": "HSEsol", "starting_structure": "a measured one from the Crystallography Open Database", "before_relaxation": {"space_group": "Pnma", "cell": {"a": 10.47, "b": 3.641, "c": 4.297}, "sites": [["Ge", "4c", 0.122, 0.25, 0.127], ["S", "4c", 0.3491, 0.25, 0.9989]]}}, "measured": ["Measured at an unlisted temperature: a = 10.470 Å, b = 3.641 Å and c = 4.297 Å (Bissert and Hesse, Acta Crystallographica B 34, 1322, 1978; COD 2107064). The relaxed volume is 2.1% smaller. In the measured cell, the relaxed fractional coordinates put every atom within 0.02 Å of its measured place."], "notes_on_the_results": {"notes": ["Relaxed GeS: space group Pnma, 8 atoms in the primitive cell, 20.05 Å³ per atom, 4.33 g/cm³", "Neighbours: Ge has 3 S at 2.42 Å [GeS₃ trigonal pyramid]. S has 3 Ge at 2.42 Å. The shortest Ge–Ge distance is 3.29 Å.", "The strongest bonds, judged by their lengths, form layers, and the shortest contact between those is Ge–S at 3.26 Å.", "Formation energy: −0.266 eV per atom, from Ge (space group Fd-3m) and orthorhombic S₈ (space group Fddd).", "Magnetism: no moments.", "r²SCAN had relaxed the crystal to 22.11 Å³ per atom.", "Band gap (HSEsol): 1.59 eV, direct, at Γ. On this structure r²SCAN's gap is 1.26 eV, and direct."]}, "run_times": {"this_calculation": ["r²SCAN single point, 5 runs (8 atoms): from 3 s (36 k-points) to 32 s (288 k-points) on 4 vCPUs (Intel Xeon), summing to 65 s.", "r²SCAN relaxation, 2 runs (8 atoms, 8 steps): 17 s (36 k-points) and 24 s (60 k-points) on 4 vCPUs (Intel Xeon).", "r²SCAN relaxation, 2 runs (8 atoms): 14 s (216 k-points, 6 steps) and 2.1 min (288 k-points, 13 steps) on 16 vCPUs (Intel Xeon).", "HSEsol relaxation, 2 runs (8 atoms): 2.8 min (36 k-points, 6 steps) and 3.1 min (32 k-points, 9 steps) on 16 vCPUs (Intel Xeon).", "HSEsol single point (8 atoms, 36 k-points): 41 s on 16 vCPUs (Intel Xeon).", "r²SCAN single point with band energies, 2 runs (8 atoms, 60 k-points): 4 s (bands at 11 k-points) and 8 s (bands at 100 k-points) on 4 vCPUs (Intel Xeon).", "HSEsol single point with band energies (8 atoms, 120 k-points, bands at 3 k-points): 55 s on 16 vCPUs (Intel Xeon).", "Together these used 2.7 vCPU-hours."]}}